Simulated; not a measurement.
{"formula": "ScAlN2", "space_group": "Pmc2_1", "property": "lattice thermal conductivity", "of": {"temperature_K": 600}, "method": {"name": "the phonons' Boltzmann equation with three-phonon, four-phonon and isotope scattering, and wave-like tunnelling between branches, on forces from r²SCAN", "program": "The DFT code, phono3py 4.13 and FourPhonon 1.3, with our own scripts for the force constants", "known_error": "In our test of r²SCAN near 300 K on 44 crystals that are bonded in three dimensions, it lay typically 13% above single crystals' measured values and 50% above polycrystals', and one in ten was off by a factor of 2."}, "notes": ["The conductivity is the ordered model's. Scattering by disorder is left out, so the disordered alloy's may be several times lower, above all where it mixes unlike masses.", "The conductivity is a mean over directions, for the perfect lattice as it is at 0 K, whether or not that survives to this temperature.", "The force constants were fitted to the forces in 178 randomly displaced supercells, with Born charges found by perturbation theory with r²SCAN.", "The strongest bonds set the cubic forces' share, which says little of a loosely held atom.", "The carriers' medians are weighted by the heat that each mode carries, and that of the free path needn't be the product of the other two. These medians follow whichever modes still carry the heat, so more scattering can raise them.", "Branches are counted from the lowest at each wavevector.", "The phonons' mesh has 1,215 wavevectors, and a listed mode's share of the heat is that of all its equivalent wavevectors together. The modes nearest Γ also stand for the longer waves that the mesh misses, so their shares, and those of the lowest frequencies, depend on the mesh.", "Tunnelling between branches is in the conductivity, and is left out of the shares of the heat and of the medians. Tunnelling isn't calculated again for any figure in grains, with one isotope or without four-phonon scattering.", "The grains' walls are taken to scatter every phonon.", "Wavevectors q are in the reciprocal axes of the conventional cell.", "The remaining notes are on the crystal's structure and ground state.", "The gap in r²SCAN is typically 20 to 30% too narrow, by our tests."], "structure": {"cell": {"a": 3.323, "b": 5.904, "c": 4.952}, "sites": [["Sc", "2a", 0, 0.1755, 0], ["Al", "2b", 0.5, 0.3403, 0.4814], ["N", "2a", 0, 0.1831, 0.5643], ["N", "2b", 0.5, 0.3594, 0.1015]], "relaxed_in": "r²SCAN", "starting_structure": "an ordered model of a disordered alloy, made by putting other elements into a structure from the Materials Project or the Crystallography Open Database and relaxing it with the learned potential PET-OMat"}, "values": {"conductivity_W_per_m_K": 24, "conductivity_by_axis_W_per_m_K": {"a": 28, "b": 18, "c": 26}, "isotopically_pure_conductivity_W_per_m_K": 24, "conductivity_in_100_nm_grains_W_per_m_K": 16, "lattice_thermal_diffusivity_mm2_per_s": 7.9, "isochoric_heat_capacity_MJ_per_m3_K": 3.06, "heat_carriers": {"median_free_path_nm": 30, "median_speed_km_per_s": 4.8, "median_lifetime_ps": 6.0, "percent_of_heat_capacity_that_carries_half_the_heat": 2.5}, "frequency_below_which_heat_is_carried_cm-1": {"50%": 139, "90%": 329}, "percent_of_heat_by_frequency_cm-1": {"0 to 50": 10, "50 to 100": 25, "100 to 150": 20, "150 to 200": 12, "200 to 250": 12, "250 to 300": 7, "300 to 350": 6, "350 to 400": 3, "400 to 450": 2, "over 450": 3}, "percent_of_heat_by_branch": {"1": 19, "2": 25, "3": 22, "4": 7, "5": 6, "6": 3, "7 to 24": 17}, "modes_that_carry_the_most_heat": [{"branch": 3, "at": "q = (1/15, 0, 0)", "equivalent_wavevectors": 2, "frequency_cm-1": 61, "speed_km_per_s": 9.1, "lifetime_ps": 46, "percent_of_heat": 2.1}, {"branch": 3, "at": "q = (0, 1/9, 1/9)", "equivalent_wavevectors": 4, "frequency_cm-1": 91, "speed_km_per_s": 9.3, "lifetime_ps": 19, "percent_of_heat": 1.7}, {"branch": 2, "at": "q = (1/15, 0, 0)", "equivalent_wavevectors": 2, "frequency_cm-1": 35, "speed_km_per_s": 5.3, "lifetime_ps": 110, "percent_of_heat": 1.7}, {"branch": 3, "at": "q = (1/15, 0, 1/9)", "equivalent_wavevectors": 4, "frequency_cm-1": 87, "speed_km_per_s": 8.9, "lifetime_ps": 20, "percent_of_heat": 1.6}, {"branch": 3, "at": "q = (0, 1/9, 0)", "equivalent_wavevectors": 2, "frequency_cm-1": 58, "speed_km_per_s": 9.2, "lifetime_ps": 35, "percent_of_heat": 1.5}, {"branch": 3, "at": "q = (1/15, 1/9, 1/9)", "equivalent_wavevectors": 8, "frequency_cm-1": 106, "speed_km_per_s": 8.7, "lifetime_ps": 11, "percent_of_heat": 1.5}, {"branch": 2, "at": "q = (1/15, 1/9, 1/9)", "equivalent_wavevectors": 8, "frequency_cm-1": 60, "speed_km_per_s": 5.2, "lifetime_ps": 30, "percent_of_heat": 1.4}, {"branch": 1, "at": "q = (0, 0, 1/9)", "equivalent_wavevectors": 2, "frequency_cm-1": 40, "speed_km_per_s": 5.2, "lifetime_ps": 78, "percent_of_heat": 1.4}], "heat_capacity_weighted_anharmonic_linewidth_percent_of_frequency": 1.2, "cubic_forces_at_classical_thermal_displacements_percent_of_harmonic": 20, "four_phonon_percent_of_heat_carrying_phonons_scattering": 7, "tunnelling_percent_of_conductivity": 1}, "ground_state": {"method": "r²SCAN", "program": "dft", "energy_above_hull_meV_per_atom": 197, "magnetic_order": "none"}, "notes_on_the_results": {"notes": ["The conductivity would be 8% higher without four-phonon scattering, and 4% lower in the relaxation-time approximation.", "Our own correction for the longest sound waves, which phono3py's mesh samples poorly, gives 9% of the conductivity.", "A separate calculation of its harmonic spectrum, by frozen waves, found no imaginary mode at its own wavevectors.", "The remaining notes are on the crystal's structure and ground state.", "Another structure of this formula, one from the Materials Project in space group Pna2_1, lies 20 meV per atom below the crystal."]}, "run_times": {"this_property": ["Drawing of randomly displaced supercells: 3 s on 4 vCPUs (AMD EPYC).", "r²SCAN single point, 182 runs: from 5 s (24 atoms, 2×2×2 k-mesh) to 19 s (40 atoms, 12 k-points) on 4 vCPUs (AMD EPYC), summing to 32 min.", "r²SCAN DFPT permittivity and Born charges with their ground state (8 atoms, 90 k-points, further k-points of its own for the field's response): 16 s on 4 vCPUs (AMD EPYC).", "phono3py and FourPhonon, phonon Boltzmann transport with three-phonon scattering and randomly sampled four-phonon processes, after a fit of force constants to given forces (8 atoms, 1,215 three-phonon q-points): 2.9 min on 16 vCPUs (Intel Xeon).", "Together these used 2.9 vCPU-hours."]}}